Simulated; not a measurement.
{"formula": "Ag2MgF8", "space_group": "P2_1/c", "property": "surface energy and band edges", "of": {"face": "(0 1 0)", "termination": "F, with half a plane of F at 0.33 Å, AgF at 0.46 Å, half a plane of F at 0.89 Å and Mg at 1.88 Å beneath it as cut"}, "method": {"name": "r²SCAN on a slab, with HSE06 for the band edges that are marked so", "program": "dft", "known_error": "In our tests on ten faces, ionisation energies were on average 0.4 eV off in HSE06 and 0.8 in r²SCAN, and up to 1.1 and 1.7 too low (MgO), and seven faces' affinities 0.3 and 0.4 eV off on average, and up to 0.9 and 1.2; the surface energy is untested."}, "notes": ["The band edges are the crystal's own, and leave out the face's states in the gap.", "The cut isn't flat, but goes round some atoms.", "The slab is bare and stoichiometric. A learned potential (PET-OMat) chose its cut and starting positions, from which r²SCAN relaxed it, with its middle held. A reconstruction may have been missed.", "The remaining notes are on the crystal's structure and ground state.", "In our tests on oxides and fluorides of Cu or Ag that is beyond divalent, the gap in r²SCAN was typically 45 to 65% narrower than HSE06's, which may itself be too wide."], "values": {"surface_energy_J_per_m2": 0.31, "ionisation_energy_eV": 9.51, "electron_affinity_eV": 7.93, "ionisation_energy_hse06_eV": 10.68, "electron_affinity_hse06_eV": 7.49, "gap_at_face_eV": 1.21, "filled_surface_states_above_valence_top_eV": 0.38, "tensile_surface_stress_averaged_over_directions_N_per_m": -0.2, "outer_atoms_move_out_from_slab_middle_A": {"F": -0.07}}, "structure": {"cell": {"a": 5.47, "b": 5.186, "c": 10.903, "beta": 108.99}, "sites": [["Ag", "4e", 0.3609, 0.2227, 0.3263], ["Mg", "2a", 0, 0, 0], ["F", "4e", 0.0601, 0.1381, 0.1795], ["F", "4e", 0.1585, 0.2013, 0.4425], ["F", "4e", 0.3334, 0.6908, 0.5306], ["F", "4e", 0.4389, 0.7305, 0.2871]], "relaxed_in": "r²SCAN", "starting_structure": "a guess, made by putting other elements into another crystal's structure, and relaxing or resizing it with learned potentials", "slab": {"atoms": 66, "thickness_A": 15.6, "surface_cell": {"a": 5.47, "b": 10.49, "gamma": 79.4}}}, "ground_state": {"method": "r²SCAN", "program": "dft", "energy_above_hull_meV_per_atom": 0, "magnetic_order": "none"}, "notes_on_the_results": {"notes": ["The cut breaks 3.5 Mg–F (2.01 Å) bonds per nm², besides 7.1 Ag–F (2.65 to 2.72 Å) contacts, for the two new faces together."]}, "run_times": {"this_property": ["The learned potential PET-OMat, first guess at the structure, which DFT may not use (22 atoms): 16 s on 4 vCPUs (AMD EPYC).", "The learned potential PET-OMat, screening and relaxations of candidate slabs, 3 runs (at most 128 atoms): from 2.0 min (1 face) to 6.5 min (14 faces) on 16 vCPUs, summing to 11 min.", "r²SCAN relaxation in a fixed cell, 6 runs (cell with vacuum): from 21 s (44 atoms, 6 k-points, 6 steps) to 2.6 min (110 atoms, 10 k-points, 8 steps) on 16 vCPUs, summing to 5.8 min.", "r²SCAN single point, 8 runs: from 10 s (22 atoms, 144 k-points) to 91 s (110 atoms, 18 k-points, cell with vacuum) on 16 vCPUs (AMD EPYC), summing to 4.2 min.", "r²SCAN single point, 4 runs: from 12 s (22 atoms, 40 k-points) to 41 s (44 atoms, 6 k-points, cell with vacuum) on 4 vCPUs (AMD EPYC), summing to 99 s.", "r²SCAN single point with band energies, 3 runs (cell with vacuum): from 65 s (66 atoms, 8 k-points, bands at 22 k-points) to 2.3 min (110 atoms, 18 k-points, bands at 22 k-points) on 16 vCPUs, summing to 4.6 min.", "r²SCAN single point with band energies, 2 runs (22 atoms, bands at 1 k-point): 10 s (24 k-points) and 12 s (36 k-points) on 4 vCPUs (AMD EPYC).", "HSE06 single point with band energies (22 atoms, 36 k-points, bands at 5 k-points): 31 s on 16 vCPUs (AMD EPYC).", "HSE06 single point, 3 runs (cell with vacuum): from 48 s (44 atoms, 9 k-points) to 99 s (66 atoms, 6 k-points) on 16 vCPUs (AMD EPYC), summing to 3.5 min.", "Together these used 8.0 vCPU-hours.", "These runs were for 3 cuts of its faces together."]}}